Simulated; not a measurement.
{"material": "amorphous W₅₈B₃₇Ta₅", "nominal_atomic_percent": {"B": 37.0, "Ta": 5.0, "W": 58.0}, "how_its_cells_were_made": "The learned potential PET-MAD-S 1.6 cooled 6 melts of about 100 atoms (starting temperature 4500 K) at 120 K/ps, with its pressure corrected to DFT's, to 45% of their starting temperature, and then to 300 K in a few ps. VASP, in r²SCAN at one k-point, without spin, then relaxed each glass's atoms and volume at 0 K. So fast a quench leaves more disorder than a real glass has, and the composition may really crystallise or unmix.", "cell": "Number 5 of 6. One cell's values scatter about the glass's.", "atoms_in_the_cell": {"B": 37, "Ta": 5, "W": 58}, "structure": {"method": "A learned potential's quench, relaxed in r²SCAN by VASP.", "cubic_cell_side_angstrom": 10.783, "positions_angstrom": {"B": [[3.1, 8.32, 4.56], [5.81, 2.97, 1.38], [5.68, 9.41, 2.65], [5.71, 1.82, 5.58], [2.02, 2.67, 3.48], [9.51, 8.2, 9.76], [1.6, 9.96, 0.47], [1.3, 4.93, 8.34], [10.47, 9.59, 5.56], [7.23, 0.18, 0.05], [4.24, 2.79, 2.27], [6.72, 2.78, 8.18], [5.48, 9.76, 8.75], [5.44, 5.41, 2.81], [4.08, 9.59, 1.77], [0.19, 9.49, 3.92], [6.25, 8.74, 7.3], [8.52, 6.04, 3.44], [8.22, 5.34, 9.76], [9.69, 2.98, 6.52], [7.77, 8.99, 4.06], [1.02, 4.15, 10.05], [8.31, 2.13, 3.93], [1.69, 1.64, 6.54], [7.78, 5.53, 6.45], [0.81, 5.44, 0.48], [1.3, 4.29, 3.42], [3.76, 10.26, 8.23], [3.84, 5.96, 7.86], [9.91, 1.54, 0.54], [9.76, 2.03, 4.98], [6.26, 8.12, 8.93], [10.09, 6.13, 4.32], [5.18, 2.1, 7.29], [9.5, 8.85, 0.75], [1.6, 5.43, 4.84], [2.45, 3.47, 9.15]], "Ta": [[8.66, 1.72, 9.29], [2.58, 0.93, 2.03], [7.96, 1.8, 1.65], [1.18, 1.64, 10.41], [2.45, 9.87, 6.3]], "W": [[3.98, 10.27, 3.97], [8.54, 7.28, 5.37], [5.92, 3.93, 6.24], [8.24, 7.07, 8.24], [9.81, 7.93, 2.86], [7.84, 9.8, 1.85], [5.26, 10.71, 6.7], [3.57, 1.97, 5.25], [4.75, 3.99, 8.64], [4.33, 7.46, 2.82], [10.43, 5.96, 9.34], [6.57, 0.32, 4.1], [8.7, 4.18, 4.79], [1.66, 9.66, 8.98], [10.56, 5.49, 6.56], [8.41, 4.13, 7.94], [7.41, 4.68, 1.96], [1.83, 6.29, 2.49], [8.54, 6.86, 0.51], [6.4, 5.77, 4.57], [3.62, 6.54, 5.65], [8.07, 9.74, 6.22], [3.63, 10.61, 10.45], [9.72, 3.77, 0.08], [6.8, 3.73, 10.3], [1.79, 6.99, 7.62], [5.9, 6.52, 7.23], [3.99, 2.53, 10.77], [10.14, 10.34, 10.03], [5.89, 1.08, 9.36], [10.38, 0.66, 6.92], [5.68, 8.47, 5.11], [6.93, 7.4, 2.61], [5.84, 9.07, 0.19], [1.12, 0.7, 4.48], [7.8, 1.69, 6.29], [6.11, 2.99, 3.65], [10.19, 5.13, 2.31], [4.01, 8.11, 8.51], [0.78, 3.3, 5.29], [3.21, 7.96, 0.34], [2.01, 3.72, 1.38], [1.93, 8.99, 2.69], [9.19, 0.06, 4.06], [4.47, 4.97, 1.04], [0.89, 7.63, 5.05], [5.39, 0.75, 1.64], [7.85, 9.77, 8.81], [10.4, 8.58, 7.52], [6.08, 6.4, 10.27], [10.54, 2.42, 2.7], [0.39, 3.01, 8.15], [2.77, 5.7, 9.91], [0.59, 7.74, 0.42], [2.73, 4.14, 6.86], [3.59, 4.46, 3.92], [3.07, 1.53, 8.18], [10.65, 10.54, 1.85]]}}, "density": {"method": "The volume that VASP's r²SCAN gave after the learned potential's quench.", "known_error": "Against 31 measured amorphous metals it was 3% high on average, and its root-mean-square error in a change was 9%.", "g_per_cm3": 15.8}, "resistivity": {"method": "Calculated by the Kubo–Greenwood formula, in r²SCAN without spin, by our plane-wave PAW DFT code, at 500 eV on a shifted 3×3×3 mesh. The formula's delta function is broadened to a half-width of 0.1 eV at 1/e of its height. The conductivity is averaged over the axes. The structure is VASP's relaxed one, with no thermal motion, so the temperature enters only by the Fermi function. Spin–orbit coupling, localisation beyond the cell, and a real sample's impurities, voids and surfaces are left out.", "known_error": "It narrowly missed our bar on 93 measured amorphous metals with under 40% of Mn, Fe and Co. It was about 10% low on average, and the root-mean-square error of the logarithm was 26% (32% among films), against 53% for one constant. By a split made afterwards, the 71 that are based on transition metals give 21% against 28%, with 83% of clearly different pairs in the right order, where our bar is 85%. All ten that measure over 300 µΩ cm came out at 0.4 to 0.7 of that. Only one of the 93 held nitrogen, and none was a boride or phosphide of an early transition metal.", "at_300_k_microohm_cm": 153.0, "at_other_broadenings_microohm_cm": {"0.05 eV": 160.0, "0.2 eV": 154.0, "0.4 eV": 154.0}, "notes_on_the_results": {"cautions": ["Among the checked alloys that were calculated at 100 to 200 µΩ cm, one constant did as well as this method (22%), so a small difference from another such alloy may not be real."]}}, "density_of_states": {"method": "Our sums over the same levels, in r²SCAN without spin, by our plane-wave PAW DFT code, each broadened by exp(−x²/s²) with s = 0.15 eV, and counting both spins.", "known_error": "It wasn't checked against measurements. A measured Sommerfeld coefficient is larger than the bare one, by the electrons' coupling to vibrations and spins.", "at_the_fermi_level_per_ev_and_atom": 0.44}, "run_times": ["r²SCAN ground state and Kubo–Greenwood sums in our DFT code (100 atoms): 161 s on 16 vCPUs (AMD EPYC)."]}